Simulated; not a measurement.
{"formula": "MnC4N6", "space_group": "Pnnm", "property": "band gap and magnetic moments under pressure", "method": {"name": "r²SCAN, from cells of slightly less and more volume with the shape and atoms relaxed, at 0 K", "program": "dft", "known_error": "In our tests of r²SCAN on nine mostly stiff crystals without moments, the gap's dE/d ln V was on average 1.0 eV from the measured one and its dE/dP 7 meV per GPa, though a soft crystal's error per GPa can be many times that, and those tests say nothing of a magnet's slopes."}, "notes": ["The remaining notes are on the crystal's structure and ground state.", "r²SCAN can choose the wrong magnetic order, or give one to a crystal that really has none."], "caution": "Some of these results are doubtful; see the notes after them.", "values": {"gap_slope_with_pressure_meV_per_GPa": null, "gap_slope_with_log_volume_eV": null, "least_direct_gap_slope_with_log_volume_eV": null, "log_moment_slope_with_log_volume": 0.0, "hydrostatic_bulk_modulus_GPa": 6.8}, "structure": {"cell": {"a": 6.195, "b": 7.284, "c": 7.545}, "sites": [["Mn", "2a", 0, 0, 0], ["C", "8h", 0.2459, 0.3488, 0.1503], ["N", "4g", 0.1812, 0.2807, 0], ["N", "8h", 0.2072, 0.899, 0.2084]], "relaxed_in": "r²SCAN", "starting_structure": "a measured one from the Crystallography Open Database"}, "ground_state": {"method": "r²SCAN", "program": "dft", "energy_above_hull_meV_per_atom": 301, "band_gap_eV": 2.94, "magnetic_order": "antiferromagnetic"}, "notes_on_the_results": {"notes": ["With 2% less and more volume (steps of 0.02 in ln V), and the shape and atoms relaxed, in the same magnetic order, the pressure changes by +0.18 and −0.10 GPa, which is a bulk modulus of 6.8 GPa. Each 1% of volume changes a by 0.90%, b by 0.12% and c by −0.02%.", "The r²SCAN gap changes by −27 meV when squeezed and by +18 meV when stretched. Those make no single slope. The squeezed side alone gives a dE/d ln V of 1.37 eV and the stretched side 0.89, and neither counts as a result.", "The least direct gap changes by −25 meV when squeezed and by +16 meV when stretched. Those make no single slope. The squeezed side alone gives a dE/d ln V of 1.23 eV and the stretched side 0.81, and neither counts as a result.", "The integral of the spin density's size, which is 0.45 μB per atom, changes by −0.01% when squeezed and by 0.00% when stretched, so d ln m/d ln V is 0.00.", "Its elastic constants didn't settle whether the structure is mechanically stable, and these results are for it with its symmetry kept.", "The remaining notes are on the crystal's structure and ground state.", "Without a U, the gap in r²SCAN of a compound with moments on an open d shell can be several times too narrow."]}, "run_times": {"this_property": ["r²SCAN relaxation in a fixed cell, 6 runs (22 atoms, 120 k-points, spin-polarised): from 25 s (2 steps) to 65 s (7 steps) on 16 vCPUs (AMD EPYC), summing to 4.3 min.", "r²SCAN single point with band energies, 3 runs (22 atoms, 120 k-points, bands at 57 k-points, spin-polarised): 19 to 21 s each on 16 vCPUs (AMD EPYC), summing to 59 s.", "Together these used 85 vCPU-minutes."]}}